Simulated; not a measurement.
{"formula": "Sr5Bi3F", "space_group": "I4/mcm", "property": "electric field gradients and quadrupole couplings", "method": {"name": "r²SCAN+rVV10", "program": "dft", "known_error": "In our tests on 74 crystals, 83 quadrupole couplings of various elements lay typically 10% from the measured ones, and within 25% four times in five, though small ones can be far off."}, "notes": ["The gradients are for atoms at rest. Vzz is the tensor's principal value of largest size. A coupling is the size of eQVzz/h, for the isotope's tabulated quadrupole moment Q (Stone, IAEA, INDC(NDS)-0833, 2021, and for Bi arXiv:2503.19488). A site's number counts its element's sites in the structure's order. The gradients are calculated with harder PAW data than usual, which can change the gradients at elements other than Bi by about a tenth.", "Spin–orbit coupling is left out, which can move the gradients at and beside Bi. In our tests it moved some heavy elements' by next to nothing, and Bi's in Bi₂Se₃ by over half.", "The remaining notes are on the crystal's structure and ground state.", "Without spin–orbit coupling, the gap in r²SCAN+rVV10 of a compound of Pb, Bi or Po can be far wider than the real one, as it is in PbTe and Bi₂Te₃.", "With spin–orbit coupling a gap in r²SCAN+rVV10 is usually too narrow, so it needn't be nearer the real one than the gap without."], "structure": {"cell": {"a": 9.078, "c": 14.72}, "sites": [["Sr", "4c", 0, 0, 0], ["Sr", "16l", 0.1485, 0.6485, 0.1421], ["Bi", "4a", 0, 0, 0.25], ["Bi", "8h", 0.3449, 0.8449, 0], ["F", "4b", 0, 0.5, 0.25]], "relaxed_in": "r²SCAN+rVV10", "starting_structure": "a guess, made by putting other elements into another crystal's structure, and relaxing or resizing it with learned potentials"}, "values": {"sites": {"Sr1": {"Vzz_1e21_V_per_m2": 4.19, "asymmetry": 0.0, "isotope": "87Sr", "quadrupole_coupling_size_MHz": 30.9, "highest_NQR_line_MHz": 5.15}, "Sr2": {"Vzz_1e21_V_per_m2": -5.7, "asymmetry": 0.22, "isotope": "87Sr", "quadrupole_coupling_size_MHz": 42.0, "highest_NQR_line_MHz": 6.98}, "Bi1": {"Vzz_1e21_V_per_m2": -18.7, "asymmetry": 0.0, "Vzz_axis": "along c (towards a neighbouring Sr)", "isotope": "209Bi", "quadrupole_coupling_size_MHz": 191, "highest_NQR_line_MHz": 31.8}, "Bi2": {"Vzz_1e21_V_per_m2": -13.8, "asymmetry": 0.68, "Vzz_axis": "at right angles to c", "isotope": "209Bi", "quadrupole_coupling_size_MHz": 141, "highest_NQR_line_MHz": 22.5}, "F": {"Vzz_1e21_V_per_m2": 0.17, "asymmetry": 0.0}}}, "ground_state": {"method": "r²SCAN+rVV10", "program": "dft", "energy_above_hull_meV_per_atom": 0, "magnetic_order": "none"}, "notes_on_the_results": {"notes": ["By Löwdin's projections, Bi1's p orbital along the axis of Vzz holds 1.36 electrons, and the two across it 1.32 each on average; Bi2's p orbital along the axis of Vzz holds 1.32 electrons, and the two across it 1.32 each on average. These counts move charge from anions to cations, so they compare only between sites with like neighbours, and to about 0.03 electron. In our tests an imbalance of under 0.2 electron followed the gradient poorly."]}, "run_times": {"this_property": ["r²SCAN+rVV10 single point with electric field gradients (18 atoms, 75 k-points, 800 eV cutoff): 1.8 min on 4 vCPUs (AMD EPYC).", "r²SCAN+rVV10 single point (18 atoms, 75 k-points): 49 s on 4 vCPUs (AMD EPYC).", "Together these used 10 vCPU-minutes."]}}